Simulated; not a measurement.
{"formula": "Ba3Al2N4", "space_group": "Pnna", "property": "Bader charges", "method": {"name": "r²SCAN, with Bader's analysis of the density", "program": "our DFT code", "known_error": "In our tests on over 100 crystals, our DFT code's and VASP's mean charges of an element differed by 0.01 e in the median, and by about 0.3 e at most, in perchlorates, where our DFT code's match a calculation with all the electrons."}, "notes": ["A Bader charge is not an oxidation state: in a salt it's usually smaller, and in an alloy it also counts how the atoms share the space.", "Our own script averages the atoms' charges, and gives any maximum of the density on a bond between two like atoms of a non-metal or metalloid to those atoms.", "The remaining notes are on the crystal's structure and ground state.", "The gap in r²SCAN is typically 20 to 30% too narrow, by our tests."], "values": {"mean_charges_e": {"Ba": 1.36, "Al": 2.43, "N": -2.23}, "mean_basin_volumes_Å3": {"Ba": 24.5, "Al": 4.1, "N": 19.4}}, "structure": {"cell": {"a": 6.208, "b": 10.192, "c": 10.07}, "sites": [["Ba", "4c", 0.25, 0, 0.0925], ["Ba", "8e", 0.1174, 0.156, 0.4144], ["Al", "4c", 0.25, 0, 0.7682], ["Al", "4d", 0.6736, 0.25, 0.25], ["N", "8e", 0.0354, 0.0991, 0.6721], ["N", "8e", 0.1436, 0.6452, 0.633]], "relaxed_in": "r²SCAN", "starting_structure": "a calculated one from the Materials Project"}, "ground_state": {"method": "r²SCAN", "program": "our DFT code", "energy_above_hull_meV_per_atom": 0, "magnetic_order": "none"}, "run_times": {"this_property": ["Our DFT code, r²SCAN single point with Bader charges (36 atoms, 60 k-points): 22 s on 16 vCPUs (AMD EPYC)."]}}